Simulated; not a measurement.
{"material": "amorphous Ni₅₁Cu₃₀P₁₉", "family": "amorphous metals", "design": {"base": "Ni", "second": "P", "second_percent": 19, "third": "Cu", "third_percent": 30, "fourth": null, "fourth_percent": 0}, "nominal_atomic_percent": {"Cu": 30.0, "Ni": 51.0, "P": 19.0}, "method": "One cell of this glass, which learned potentials quenched from the melt and DFT then relaxed. One cell's values scatter about the glass's. So fast a quench leaves more disorder than a real glass has, and the composition may really crystallise or unmix. VASP then calculated the cells in r²SCAN at one k-point, without spin. A cell counts as relaxed if no force is over 0.15 eV/Å. For the moduli, our DFT code relaxed the atoms of this cell further, to a tolerance of 0.01 eV/Å, in r²SCAN at one k-point, at VASP's volume and with spin treated as in VASP. Atoms moved by up to 0.84 Å, so the moduli are of a slightly different structure from the other values'. Our DFT code then relaxed the atoms again under each of six strains, at ±1%. A cell gives no moduli if an atom then moves by over 0.15 Å. One k-point is coarse for a metal, so a finer mesh could move the moduli either way. The moduli are Voigt's averages, an upper bound. Neighbours are counted within the mean of their solid-angle shells (but within 0.4 Å of the sum of their covalent radii for a pair of B or P with B, Si, P or Ge), and their means are over the atoms. The mean bond length averages each kind of bond's median. The formation energy is from the elements' crystals and molecules, whose runs had their own cutoff and k-meshes, with no correction.", "check_against_measurements": {"summary": "Against measurements on amorphous metals, this method's mean error, and its root-mean-square error in a change, were: density 3% high and 9% (31 cases); Young's modulus 9% low and 17% (58 cases, and 2 with no value). Over amorphous materials of all sorts, they were 1% high and 2% for 50 bond lengths, and 1% high and 13% for 53 coordination numbers. No formation energy or thermal conductivity was compared. Magnetisations were compared almost only for alloys rich in Fe, Co and Ni. The spins start parallel, so a dilute alloy can keep a moment here and really be no ferromagnet, as Co₄₅Y₅₅ did, with 0.12 T. Moduli for which DFT relaxed the atoms under strain, as here, weren't compared with measurements. In those that were, a learned potential proposed how the atoms shift, which relaxes them less fully, and so gives stiffer values. So this record's method is probably further below measured moduli, on average, than that comparison shows.", "properties": {"density": {"bar": "missed, with an error in a change of 9%, against a bar of 5.5% and 80% for predicting no change", "least_change_taken_as_resolved": "10%"}, "Young's modulus": {"bar": "unchecked", "least_change_taken_as_resolved": "22%"}}}, "atoms_in_the_cell": {"Cu": 29, "Ni": 50, "P": 19}, "density_g_per_cm3": 8.023, "youngs_modulus_gpa": 93.173, "mean_coordination": 11.571, "mean_bond_length_angstrom": 2.496, "formation_energy_ev_per_atom": -0.204, "bulk_modulus_gpa": 172.465, "shear_modulus_gpa": 33.041, "failures": [], "structure_from_the_learned_potential": {"cubic_cell_side_angstrom": 10.403, "positions_angstrom": {"Cu": [[2.782, 0.6, 5.179], [8.688, 5.095, 1.297], [6.551, 4.419, 0.15], [2.691, 6.206, 3.412], [7.55, 2.766, 1.925], [5.074, 3.188, 1.834], [4.283, 5.662, 9.158], [0.429, 9.576, 0.24], [4.415, 2.562, 5.254], [3.553, 1.275, 7.475], [6.501, 1.976, 10.073], [6.166, 9.22, 3.706], [4.972, 7.17, 3.047], [4.178, 1.33, 0.346], [8.554, 4.365, 7.019], [1.191, 8.612, 8.272], [7.012, 7.887, 1.586], [8.361, 5.284, 9.227], [2.636, 0.008, 9.363], [5.09, 0.136, 5.71], [3.189, 9.341, 6.967], [10.157, 3.297, 2.006], [6.381, 4.426, 8.045], [5.262, 10.232, 8.986], [4.593, 3.342, 9.641], [5.713, 2.084, 7.625], [8.832, 2.965, 10.249], [4.061, 3.783, 7.317], [9.033, 1.64, 3.731]], "Ni": [[7.964, 0.089, 9.651], [2.635, 10.24, 1.509], [3.488, 1.67, 3.016], [3.709, 9.34, 3.621], [2.381, 2.775, 8.972], [9.558, 7.588, 1.715], [0.051, 3.116, 8.021], [10.219, 6.325, 7.976], [6.284, 6.976, 9.362], [7.776, 8.698, 5.611], [7.777, 7.036, 3.781], [7.035, 0.161, 7.196], [7.996, 2.349, 8.091], [0.716, 9.45, 5.926], [0.707, 1.722, 10.173], [0.843, 10.28, 3.535], [3.8, 7.489, 5.283], [3.837, 8.113, 9.01], [9.26, 9.391, 7.844], [5.556, 8.403, 7.032], [1.275, 2.346, 3.755], [6.829, 0.29, 1.47], [1.701, 6.699, 9.724], [1.561, 8.058, 2.261], [8.659, 7.984, 9.827], [9.474, 5.894, 5.461], [8.563, 9.596, 3.285], [0.831, 4.698, 4.086], [5.039, 5.984, 6.799], [9.347, 0.993, 1.403], [1.934, 2.781, 6.3], [1.381, 7.007, 6.073], [4.67, 8.753, 0.966], [6.541, 5.26, 2.477], [9.908, 3.105, 5.487], [8.554, 4.199, 3.758], [1.092, 0.777, 7.624], [6.954, 5.169, 5.425], [0.428, 4.383, 10.002], [9.17, 0.959, 6.389], [7.295, 2.526, 5.63], [2.783, 5.001, 5.642], [10.172, 7.957, 4.181], [6.072, 1.417, 3.652], [2.052, 5.049, 7.997], [3.361, 6.433, 1.058], [4.765, 4.972, 4.292], [7.738, 6.853, 7.294], [2.258, 3.315, 1.592], [0.882, 5.69, 1.672]], "P": [[2.973, 3.841, 3.694], [8.593, 9.441, 1.102], [5.499, 6.384, 0.892], [9.639, 1.104, 8.684], [2.552, 8.433, 0.336], [4.832, 0.174, 2.237], [6.4, 3.596, 3.933], [7.133, 8.778, 8.435], [0.64, 4.676, 6.423], [7.504, 0.376, 4.99], [10.051, 6.407, 10.278], [2.564, 4.603, 10.296], [0.617, 1.188, 5.429], [9.676, 7.835, 6.418], [9.707, 5.999, 3.237], [1.099, 1.297, 1.856], [6.072, 7.153, 5.215], [1.941, 8.425, 4.389], [3.17, 6.89, 7.361]]}}, "structure_relaxed_by_dft": {"cubic_cell_side_angstrom": 10.356, "positions_angstrom": {"Cu": [[2.788, 0.537, 4.992], [8.667, 5.097, 1.299], [6.575, 4.337, 0.146], [2.677, 6.23, 3.436], [7.404, 2.733, 1.925], [4.568, 3.86, 1.714], [4.278, 5.671, 9.119], [0.455, 9.5, 0.233], [4.395, 2.495, 5.23], [3.534, 1.246, 7.378], [6.466, 1.907, 10.056], [6.167, 9.136, 3.623], [5.022, 7.054, 3.04], [4.085, 1.512, 0.442], [8.531, 4.309, 6.99], [1.164, 8.573, 8.282], [7.031, 7.771, 1.552], [8.337, 5.279, 9.18], [2.659, 0.064, 9.342], [5.06, 0.063, 5.662], [3.097, 9.305, 6.917], [10.091, 3.293, 2.031], [6.368, 4.44, 7.994], [5.238, 10.241, 9.039], [4.656, 3.335, 9.486], [5.686, 2.063, 7.588], [8.768, 2.986, 10.234], [4.049, 3.782, 7.224], [8.952, 1.634, 3.702]], "Ni": [[7.926, 0.057, 9.619], [2.61, 10.246, 1.506], [3.559, 1.796, 2.93], [3.692, 9.146, 3.433], [2.423, 2.758, 8.927], [9.534, 7.555, 1.736], [0.064, 3.059, 7.97], [10.192, 6.278, 7.948], [6.257, 6.982, 9.38], [7.747, 8.653, 5.598], [7.734, 6.944, 3.793], [7.007, 0.137, 7.158], [7.948, 2.326, 8.093], [0.67, 9.412, 5.928], [0.718, 1.718, 10.122], [0.762, 10.207, 3.5], [3.822, 7.473, 5.253], [3.813, 8.146, 8.997], [9.236, 9.364, 7.798], [5.472, 8.37, 7.057], [1.303, 2.295, 3.742], [6.779, 0.207, 1.457], [1.731, 6.669, 9.708], [1.562, 8.067, 2.275], [8.694, 7.944, 9.745], [9.46, 5.832, 5.443], [8.549, 9.536, 3.276], [0.847, 4.653, 4.05], [5.021, 5.935, 6.745], [9.233, 1.01, 1.355], [1.959, 2.751, 6.254], [1.39, 7.012, 6.069], [4.716, 8.699, 0.982], [6.552, 5.16, 2.485], [9.884, 3.096, 5.432], [8.517, 4.166, 3.739], [1.088, 0.768, 7.618], [6.932, 5.112, 5.408], [0.434, 4.343, 9.945], [9.127, 1.003, 6.39], [7.272, 2.49, 5.628], [2.769, 5.024, 5.598], [10.112, 7.916, 4.191], [6.033, 1.378, 3.648], [2.091, 5.055, 7.967], [3.376, 6.382, 1.097], [4.737, 4.908, 4.282], [7.663, 6.791, 7.266], [2.153, 3.235, 1.503], [0.902, 5.667, 1.657]], "P": [[2.916, 3.853, 3.623], [8.578, 9.371, 1.087], [5.501, 6.242, 0.907], [9.591, 1.08, 8.679], [2.583, 8.387, 0.394], [4.798, 0.194, 2.217], [6.369, 3.536, 3.936], [7.108, 8.727, 8.394], [0.671, 4.641, 6.408], [7.458, 0.351, 4.977], [10.038, 6.371, 10.249], [2.564, 4.592, 10.262], [0.625, 1.174, 5.423], [9.61, 7.762, 6.409], [9.689, 5.963, 3.235], [1.009, 1.269, 1.846], [6.074, 7.152, 5.253], [1.935, 8.442, 4.411], [3.199, 6.925, 7.326]]}}, "run_times": ["tight r²SCAN relaxation in our DFT code, 6 runs (98 to 102 atoms): 19 to 73 s each on 16 vCPUs (AMD EPYC, Intel Xeon).", "r²SCAN relaxations in our DFT code at a strain of each sign, 31 runs (98 to 102 atoms): 39 to 137 s each on 16 vCPUs (AMD EPYC, Intel Xeon)."]}